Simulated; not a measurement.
{"formula": "Mg2NbN3", "space_group": "C2/m", "property": "Bader charges", "method": {"name": "r²SCAN, with Bader's analysis of the density", "program": "our DFT code", "known_error": "In our tests on over 100 crystals, our DFT code's and VASP's mean charges of an element differed by 0.01 e in the median, and by about 0.3 e at most, in perchlorates, where our DFT code's match a calculation with all the electrons."}, "notes": ["A Bader charge is not an oxidation state: in a salt it's usually smaller, and in an alloy it also counts how the atoms share the space.", "Our own script averages the atoms' charges, and gives any maximum of the density on a bond between two like atoms of a non-metal or metalloid to those atoms.", "The remaining notes are on the crystal's structure and ground state.", "The gap in r²SCAN is typically 20 to 30% too narrow, by our tests."], "structure": {"cell": {"a": 5.356, "b": 9.261, "c": 5.347, "beta": 109.67}, "sites": [["Mg", "2a", 0, 0, 0], ["Mg", "2d", 0, 0.5, 0.5], ["Mg", "4g", 0, 0.3368, 0], ["Nb", "4h", 0, 0.1682, 0.5], ["N", "4i", 0.2322, 0, 0.7388], ["N", "8j", 0.2484, 0.1738, 0.2666]], "relaxed_in": "r²SCAN", "starting_structure": "a calculated one from the Materials Project"}, "values": {"mean_charges_e": {"Mg": 1.72, "Nb": 2.46, "N": -1.97}, "mean_basin_volumes_Å3": {"Mg": 4.7, "Nb": 9.4, "N": 14.6}}, "ground_state": {"method": "r²SCAN", "program": "our DFT code", "energy_above_hull_meV_per_atom": 17, "magnetic_order": "none"}, "notes_on_the_results": {"notes": ["The remaining notes are on the crystal's structure and ground state.", "The crystal lies 17 meV per atom above another structure of this formula, one from the Materials Project in space group C2/c."]}, "run_times": {"this_property": ["Our DFT code, r²SCAN single point with Bader charges (12 atoms, 288 k-points): 20 s on 4 vCPUs (AMD EPYC)."]}}